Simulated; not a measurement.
{"formula": "AuSCl3", "space_group": "C2/c", "property": "Bader charges", "method": {"name": "r²SCAN+rVV10, with Bader's analysis of the density", "program": "our DFT code", "known_error": "In our tests on over 100 crystals, our DFT code's and VASP's mean charges of an element differed by 0.01 e in the median, and by about 0.3 e at most, in perchlorates, where our DFT code's match a calculation with all the electrons."}, "notes": ["Sites are numbered by element in the order of the structure's list, and are given only where an element's atoms differ by 0.05 e or more.", "A Bader charge is not an oxidation state: in a salt it's usually smaller, and in an alloy it also counts how the atoms share the space.", "Our own script averages the atoms' charges, and gives any maximum of the density on a bond between two like atoms of a non-metal or metalloid to those atoms.", "The values leave out spin–orbit coupling."], "caution": "The crystal's structure or ground state is in some doubt; see the notes after the results.", "structure": {"cell": {"a": 7.666, "b": 20.626, "c": 7.963, "beta": 111.66}, "sites": [["Au", "4e", 0, 0.1734, 0.25], ["Au", "4e", 0, 0.6769, 0.25], ["S", "8f", 0.1358, 0.0085, 0.7951], ["Cl", "8f", 0.0623, 0.3192, 0.4901], ["Cl", "8f", 0.1827, 0.1701, 0.0747], ["Cl", "8f", 0.2239, 0.0796, 0.6562]], "relaxed_in": "r²SCAN+rVV10", "starting_structure": "a calculated one from the Alexandria database"}, "values": {"mean_charges_e": {"Au": 0.64, "S": 0.25, "Cl": -0.3}, "charges_of_unlike_sites_e": {"Au1": 0.45, "Au2": 0.83, "Cl1": -0.37, "Cl2": -0.27, "Cl3": -0.26}, "mean_basin_volumes_Å3": {"Au": 24.9, "S": 25.2, "Cl": 28.4}}, "ground_state": {"method": "r²SCAN+rVV10", "program": "our DFT code", "energy_above_hull_meV_per_atom": 87, "magnetic_order": "none"}, "notes_on_the_results": {"notes": ["The basins leave out 8% of the cell, where the density is under 0.001 electrons per bohr³.", "The remaining notes are on the crystal's structure and ground state.", "The crystal's relaxation moved far from the starting structure.", "In our tests on compounds of Rh, Ir, Pd, Pt or Au with oxygen or a halogen, so narrow a gap in r²SCAN+rVV10 was typically 45 to 65% narrower than HSE06's, which may itself be too wide."]}, "run_times": {"this_property": ["Our DFT code, r²SCAN+rVV10 single point with Bader charges (20 atoms, 75 k-points): 30 s on 16 vCPUs (Intel Xeon)."]}}